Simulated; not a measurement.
{"formula": "Y2AgC", "space_group": "R-3m", "property": "optical response and colour of a metal", "method": {"name": "r²SCAN", "program": "dft", "known_error": "In our tests on 21 metals, its reflectance near 633 nm missed the measured one by 4 percentage points in the median, but by 19 to 28 in copper, TiN and AuAl₂, and in an earlier test by 38 in VN."}, "notes": ["The spectrum is that of independent particles, without local fields or spin–orbit coupling. The free electrons' damping isn't calculated, but taken as 0.1 eV. The transitions between bands are smeared by 0.1 eV, and their lifetimes, which would smooth peaks and dips, are left out.", "A reflectance is a flat surface's at normal incidence, and the colour is that of its mirror reflection in daylight. They and ε are means over polarisations. The film is free-standing and has that mean ε, and the sunlight is AM1.5G. The sphere is far smaller than the wavelength, and a value for a range is a mean over photon energy.", "r²SCAN puts the filled d bands of Ag too high, so any transitions from them begin too low, in a true metal by some tenths of an eV. These are the figures of the magnetic order that is given, and can change much with that order. The plasma energy and colour can be far off if the moments are false.", "The lowest plasmon is taken as the first energy at which ε₁ rises through zero with an ε₂ under 2, or under 5 if that zero is sharp. The strongest peak of energy loss can lie far higher. Over 8 eV ε₁ often grazes zero, so the plasmon can be many eV wide, and another zero could have counted. Its energy hasn't been tested against measurement."], "caution": "The crystal's structure or ground state is in some doubt; see the notes after the results.", "structure": {"cell": {"a": 3.663, "c": 21.863}, "sites": [["Y", "6c", 0, 0, 0.2274], ["Ag", "3a", 0, 0, 0], ["C", "3b", 0, 0, 0.5]], "relaxed_in": "r²SCAN", "starting_structure": "a calculated one from the Alexandria database"}, "values": {"unscreened_plasma_energy_of_free_electrons_eV": 3.61, "least_unscreened_plasma_energy_over_polarisations_eV": 2.83, "polarisation_of_plasmon_and_onset": "across c", "lowest_plasmon_eV": 12.08, "interband_onset_eV": null, "reflectance_percent": {"450 nm": 49, "550 nm": 46, "633 nm": 45, "650 nm": 45}, "permittivity_at_633_nm": {"ε1": 6.6, "ε2": 15}, "interband_ε2": {"0.5 eV": 9.9, "0.75 eV": 4.1, "1 eV": 8.0, "1.25 eV": 12, "1.5 eV": 14, "2 eV": 15, "3 eV": 9.3, "5 eV": 4.9}, "colour_CIELAB": {"L*": 74, "a*": 1, "b*": -3, "C*": 3}, "sunlight_absorbed_by_an_opaque_piece_percent": 53, "daylight_through_a_10_nm_film_percent": 29, "width_of_hyperbolic_range_eV": 0.0, "absorption_of_a_small_sphere_in_water_um2_per_um3": {"400 to 700 nm": 18, "700 to 1350 nm": 6.0}, "mean_interband_ε2_from_800_to_2500_nm": 8.9}, "ground_state": {"method": "r²SCAN", "program": "dft", "energy_above_hull_meV_per_atom": 57, "magnetic_order": "ferromagnetic", "kind_of_order_is_decided_in_this_method": false}, "notes_on_the_results": {"notes": ["The free electrons' plasma energy is 3.61 eV (3.9 across c and 2.8 along c). The plasmon is given for light polarised across c, where the crystal conducts best. That polarisation's ε₁ first rises through zero at 0.88 eV, but with an ε₂ of 8.5 that is too damped to count as a plasmon. The lowest zero that is sharp, or has little loss, is the plasmon at 12.08 eV.", "Up to 8 eV, the mean ε₂ of the transitions between bands has a local peak of 16 at 2.2 eV. For light polarised across c, the ε₂ of the transitions between bands is already over 1 at 0.3 eV, the lowest energy that is looked at, so no onset is given. A clear window, in which it stays under 1 just above the plasmon, is looked for only where the plasmon lies under 5 eV.", "At 633 nm, depending on the polarisation, it reflects 43% across c and 48% along c, a contrast of 5 points.", "Between 0.5 and 5 eV, a small sphere of it in water absorbs with its most prominent peak at 3.52 eV, where its cross-section for each volume is 59 μm² per μm³ and ε is −0.80 + 4.3i for the polarisation that absorbs most. The sphere's plasmon needs ε₁ near −3.5 and a small ε₂.", "From 6.57 eV to 7.50 eV, ε₁ is negative for one polarisation and positive for another, and that is the widest of several such stretches. But to count as hyperbolic it has to be larger in size than ε₂ in both, and no such range is 0.05 eV wide. Within that stretch it comes nearest at 6.96 eV, where ε is 1.9 + 4.6i across c and −1.2 + 4.7i along c.", "The remaining notes are on the crystal's structure and ground state.", "The magnetic order is undecided, since no order with opposed spins was tried. DFT often gives a metal weak moments that the real one lacks, so this one's may not be real."]}, "run_times": {"this_property": ["r²SCAN single point with independent-particle optics (4 atoms, 2,700 k-points, 59 bands, k·p interpolation between the k-points, spin-polarised): 61 s on 16 vCPUs (Intel Xeon)."]}}